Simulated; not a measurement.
{"material": "amorphous Al₀.₇Y₀.₃O₁.₀₉N₀.₂₇ on GaN", "family": "amorphous insulators on GaN and silicon carbide", "design": {"channel": "GaN", "host": "Al", "guest": "Y", "share": 0.3, "nitrogen": 0.2}, "what": "one periodic stack of amorphous Al₀.₇Y₀.₃O₁.₀₉N₀.₂₇ and GaN(0001), with two interfaces", "formula": "Al37Ga120Y16H18N137O63", "method": "Quenched from the melt with the learned potential PET-MAD, and partly relaxed in r²SCAN with the channel's inner planes held. The barriers use this stack's line-up, HSE06 edges for the channel, and dielectric-dependent PBE0 edges for the vibrating glass. The channel is two mirrored halves, whose backs are capped with hydrogen and face each other across a gap.", "check_against_measurements": {"summary": "Barriers for holes were compared with 18 photoemission values from three groups, mostly of simple oxides on GaN. A change of insulator within one group's values was 0.63 eV off, against 1.03 eV for predicting no change, but among the metal oxides alone it was hardly better than predicting no change. Barriers for electrons failed the same check (1.6 eV off, no better than no change), and oxynitrides, the interface's own dipole and the other properties are unchecked.", "properties": {"barrier for holes": {"bar": "missed, with an error in a change of 0.63 eV, where 0.5 was allowed and predicting no change gives 1.03", "least_change_taken_as_resolved": "0.65 eV"}}, "failed": {"barrier for electrons": "an error in a change of 1.63 eV, against a bar of 0.50 and 1.60 for predicting no change"}}, "known_limit": "Against 12 measured cases on GaN and SiC, ten of this method's conduction edges were within about 0.8 eV, as often high as low. MgO's was about 3 eV too low, and that of an oxide of Al and Ti 1.5 eV too high. So a change in the barrier for electrons between insulators was no better than predicting none.", "caveats": ["By our own rule, a cell is partly crystallised if its cations' strongest Bragg peak is over half a perfect crystal's. Glassy ones have 0.15 to 0.4 of it, and some lie between.", "The hybrid's gaps of these glasses can miss those of real films by about 2 eV either way. Silica's is 9.9 eV against a measured 8.9 (Afanas'ev and Stesmans, 2000), and MgO's barriers on GaN are 2.3 eV for holes and 0.1 for electrons, against a measured 1.2 and 2.8 (Supardan and colleagues, 2019)."], "against_photoemission": "This very pair wasn't compared. In the check's Al₂O₃ on GaN, the insulator's conduction edge over the channel's valence edge is 0.13 eV above the median of 3 series of measurements (whose values span 0.8 eV), and the barrier for holes is within 0.1 eV of the median of 2 series of measurements (whose values span 0.8 eV). Nitrogen moves the valence edge, and this design may miss by another amount.", "quench_ps": 13.8, "partly_crystallised": false, "strongest_bragg_peak_of_the_cations": 0.235, "barriers_ev": {"electrons": 0.739, "holes": 1.373}, "r2scan_gap_at_one_k_point_ev": 1.59, "largest_force_left_ev_angstrom": 0.096, "structure_from_learned_potential": {"lattice_angstrom": [[9.567, 5.524, 0.0], [-9.567, 5.524, 0.0], [0.0, 0.0, 46.371]], "sites_fractional": [["Ga", 0.0105, 0.4976, 0.6077], ["Ga", 0.1786, 0.8301, 0.6023], ["Ga", 0.0058, 1.0, 0.605], ["Ga", 0.1734, 0.3332, 0.604], ["Ga", 0.3411, 0.6692, 0.6054], ["Ga", 0.3383, 0.164, 0.6031], ["Ga", 0.5039, 0.4983, 0.6041], ["Ga", 0.671, 0.8311, 0.6066], ["Ga", 0.5097, 0.0022, 0.6057], ["Ga", 0.6758, 0.3326, 0.6069], ["Ga", 0.8348, 0.6678, 0.6046], ["Ga", 0.8397, 0.1651, 0.6033], ["N", 0.1719, 0.6604, 0.5905], ["N", 0.3438, 0.0, 0.5901], ["N", 0.1705, 0.1652, 0.5907], ["N", 0.3389, 0.5017, 0.5912], ["N", 0.5063, 0.8343, 0.5916], ["N", 0.5076, 0.3331, 0.5915], ["N", 0.6688, 0.6664, 0.5905], ["N", 0.8378, 0.9976, 0.5915], ["N", 0.6742, 0.167, 0.5909], ["N", 0.8428, 0.5021, 0.5927], ["N", 0.0074, 0.8332, 0.592], ["N", 0.0041, 0.3315, 0.591], ["Ga", 0.1669, 0.6646, 0.5489], ["Ga", 0.3354, 0.0002, 0.5485], ["Ga", 0.1668, 0.1664, 0.5488], ["Ga", 0.3342, 0.5008, 0.549], ["Ga", 0.5008, 0.8336, 0.5495], ["Ga", 0.5017, 0.3337, 0.5492], ["Ga", 0.6668, 0.6669, 0.5489], ["Ga", 0.8334, 0.9992, 0.5491], ["Ga", 0.667, 0.1668, 0.5491], ["Ga", 0.8348, 0.4999, 0.5501], ["Ga", 0.0006, 0.8332, 0.5492], ["Ga", 0.0004, 0.3338, 0.5491], ["N", 0.0, 0.5, 0.5353], ["N", 0.1667, 0.8333, 0.5353], ["N", 0.0, 0.0, 0.5353], ["N", 0.1667, 0.3333, 0.5353], ["N", 0.3333, 0.6667, 0.5353], ["N", 0.3333, 0.1667, 0.5353], ["N", 0.5, 0.5, 0.5353], ["N", 0.6667, 0.8333, 0.5353], ["N", 0.5, 0.0, 0.5353], ["N", 0.6667, 0.3333, 0.5353], ["N", 0.8333, 0.6667, 0.5353], ["N", 0.8333, 0.1667, 0.5353], ["Ga", 0.0, 0.5, 0.4931], ["Ga", 0.1667, 0.8333, 0.4931], ["Ga", 0.0, 0.0, 0.4931], ["Ga", 0.1667, 0.3333, 0.4931], ["Ga", 0.3333, 0.6667, 0.4931], ["Ga", 0.3333, 0.1667, 0.4931], ["Ga", 0.5, 0.5, 0.4931], ["Ga", 0.6667, 0.8333, 0.4931], ["Ga", 0.5, 0.0, 0.4931], ["Ga", 0.6667, 0.3333, 0.4931], ["Ga", 0.8333, 0.6667, 0.4931], ["Ga", 0.8333, 0.1667, 0.4931], ["N", 0.1667, 0.6667, 0.4792], ["N", 0.3333, 1.0, 0.4792], ["N", 0.1667, 0.1667, 0.4792], ["N", 0.3333, 0.5, 0.4792], ["N", 0.5, 0.8333, 0.4792], ["N", 0.5, 0.3333, 0.4792], ["N", 0.6667, 0.6667, 0.4792], ["N", 0.8333, 1.0, 0.4792], ["N", 0.6667, 0.1667, 0.4792], ["N", 0.8333, 0.5, 0.4792], ["N", 0.0, 0.8333, 0.4792], ["N", 1.0, 0.3333, 0.4792], ["Ga", 0.1667, 0.6667, 0.437], ["Ga", 0.3333, 1.0, 0.437], ["Ga", 0.1667, 0.1667, 0.437], ["Ga", 0.3333, 0.5, 0.437], ["Ga", 0.5, 0.8333, 0.437], ["Ga", 0.5, 0.3333, 0.437], ["Ga", 0.6667, 0.6667, 0.437], ["Ga", 0.8333, 1.0, 0.437], ["Ga", 0.6667, 0.1667, 0.437], ["Ga", 0.8333, 0.5, 0.437], ["Ga", 0.0, 0.8333, 0.437], ["Ga", 1.0, 0.3333, 0.437], ["N", 0.0, 0.5, 0.4232], ["N", 0.1667, 0.8333, 0.4232], ["N", 0.0, 0.0, 0.4232], ["N", 0.1667, 0.3333, 0.4232], ["N", 0.3333, 0.6667, 0.4232], ["N", 0.3333, 0.1667, 0.4232], ["N", 0.5, 0.5, 0.4232], ["N", 0.6667, 0.8333, 0.4232], ["N", 0.5, 0.0, 0.4232], ["N", 0.6667, 0.3333, 0.4232], ["N", 0.8333, 0.6667, 0.4232], ["N", 0.8333, 0.1667, 0.4232], ["Ga", 0.0, 0.5, 0.381], ["Ga", 0.1667, 0.8333, 0.381], ["Ga", 0.0, 0.0, 0.381], ["Ga", 0.1667, 0.3333, 0.381], ["Ga", 0.3333, 0.6667, 0.381], ["Ga", 0.3333, 0.1667, 0.381], ["Ga", 0.5, 0.5, 0.381], ["Ga", 0.6667, 0.8333, 0.381], ["Ga", 0.5, 0.0, 0.381], ["Ga", 0.6667, 0.3333, 0.381], ["Ga", 0.8333, 0.6667, 0.381], ["Ga", 0.8333, 0.1667, 0.381], ["N", 0.1667, 0.6667, 0.3672], ["N", 0.3333, 1.0, 0.3672], ["N", 0.1667, 0.1667, 0.3672], ["N", 0.3333, 0.5, 0.3672], ["N", 0.5, 0.8333, 0.3672], ["N", 0.5, 0.3333, 0.3672], ["N", 0.6667, 0.6667, 0.3672], ["N", 0.8333, 1.0, 0.3672], ["N", 0.6667, 0.1667, 0.3672], ["N", 0.8333, 0.5, 0.3672], ["N", 0.0, 0.8333, 0.3672], ["N", 1.0, 0.3333, 0.3672], ["H", 0.3333, 1.0, 0.3452], ["H", 0.1667, 0.1667, 0.3452], ["H", 0.3333, 0.5, 0.3452], ["H", 0.5, 0.8333, 0.3452], ["H", 0.6667, 0.6667, 0.3452], ["H", 0.6667, 0.1667, 0.3452], ["H", 0.8333, 0.5, 0.3452], ["H", 0.0, 0.8333, 0.3452], ["H", 1.0, 0.3333, 0.3452], ["Ga", 0.9961, 0.498, 0.0012], ["Ga", 0.1626, 0.8321, 0.0031], ["Ga", 0.9911, 0.9943, 0.0008], ["Ga", 0.1654, 0.334, 0.9984], ["Ga", 0.3292, 0.6703, 0.9992], ["Ga", 0.3271, 0.1605, 0.9959], ["Ga", 0.4975, 0.4952, 0.9999], ["Ga", 0.6598, 0.8316, 0.9986], ["Ga", 0.495, 0.9972, 0.9996], ["Ga", 0.6594, 0.3302, 0.0016], ["Ga", 0.8319, 0.6646, 0.9988], ["Ga", 0.8271, 0.1652, 0.9992], ["N", 0.1608, 0.6628, 0.0149], ["N", 0.3311, 0.0002, 0.0137], ["N", 0.1621, 0.1636, 0.012], ["N", 0.3313, 0.5005, 0.0129], ["N", 0.4961, 0.8329, 0.0143], ["N", 0.4914, 0.3265, 0.0139], ["N", 0.6651, 0.6645, 0.0126], ["N", 0.8287, 0.0011, 0.014], ["N", 0.6618, 0.1644, 0.014], ["N", 0.8281, 0.4984, 0.014], ["N", 0.9934, 0.8303, 0.0147], ["N", 0.9965, 0.3307, 0.0126], ["Ga", 0.1667, 0.6659, 0.0564], ["Ga", 0.3342, 0.0014, 0.0557], ["Ga", 0.167, 0.1666, 0.0548], ["Ga", 0.3331, 0.5003, 0.0552], ["Ga", 0.4997, 0.8334, 0.0558], ["Ga", 0.4981, 0.332, 0.0557], ["Ga", 0.6667, 0.6666, 0.0552], ["Ga", 0.8326, 0.0003, 0.0557], ["Ga", 0.6661, 0.1658, 0.0559], ["Ga", 0.8327, 0.5005, 0.0561], ["Ga", 0.9986, 0.8328, 0.0564], ["Ga", 0.9997, 0.3324, 0.0554], ["N", 0.0, 0.5, 0.0698], ["N", 0.1667, 0.8333, 0.0698], ["N", 0.0, 0.0, 0.0698], ["N", 0.1667, 0.3333, 0.0698], ["N", 0.3333, 0.6667, 0.0698], ["N", 0.3333, 0.1667, 0.0698], ["N", 0.5, 0.5, 0.0698], ["N", 0.6667, 0.8333, 0.0698], ["N", 0.5, 0.0, 0.0698], ["N", 0.6667, 0.3333, 0.0698], ["N", 0.8333, 0.6667, 0.0698], ["N", 0.8333, 0.1667, 0.0698], ["Ga", 0.0, 0.5, 0.112], ["Ga", 0.1667, 0.8333, 0.112], ["Ga", 0.0, 0.0, 0.112], ["Ga", 0.1667, 0.3333, 0.112], ["Ga", 0.3333, 0.6667, 0.112], ["Ga", 0.3333, 0.1667, 0.112], ["Ga", 0.5, 0.5, 0.112], ["Ga", 0.6667, 0.8333, 0.112], ["Ga", 0.5, 0.0, 0.112], ["Ga", 0.6667, 0.3333, 0.112], ["Ga", 0.8333, 0.6667, 0.112], ["Ga", 0.8333, 0.1667, 0.112], ["N", 0.1667, 0.6667, 0.1258], ["N", 0.3333, 1.0, 0.1258], ["N", 0.1667, 0.1667, 0.1258], ["N", 0.3333, 0.5, 0.1258], ["N", 0.5, 0.8333, 0.1258], ["N", 0.5, 0.3333, 0.1258], ["N", 0.6667, 0.6667, 0.1258], ["N", 0.8333, 1.0, 0.1258], ["N", 0.6667, 0.1667, 0.1258], ["N", 0.8333, 0.5, 0.1258], ["N", 0.0, 0.8333, 0.1258], ["N", 1.0, 0.3333, 0.1258], ["Ga", 0.1667, 0.6667, 0.168], ["Ga", 0.3333, 1.0, 0.168], ["Ga", 0.1667, 0.1667, 0.168], ["Ga", 0.3333, 0.5, 0.168], ["Ga", 0.5, 0.8333, 0.168], ["Ga", 0.5, 0.3333, 0.168], ["Ga", 0.6667, 0.6667, 0.168], ["Ga", 0.8333, 1.0, 0.168], ["Ga", 0.6667, 0.1667, 0.168], ["Ga", 0.8333, 0.5, 0.168], ["Ga", 0.0, 0.8333, 0.168], ["Ga", 1.0, 0.3333, 0.168], ["N", 0.0, 0.5, 0.1818], ["N", 0.1667, 0.8333, 0.1818], ["N", 0.0, 0.0, 0.1818], ["N", 0.1667, 0.3333, 0.1818], ["N", 0.3333, 0.6667, 0.1818], ["N", 0.3333, 0.1667, 0.1818], ["N", 0.5, 0.5, 0.1818], ["N", 0.6667, 0.8333, 0.1818], ["N", 0.5, 0.0, 0.1818], ["N", 0.6667, 0.3333, 0.1818], ["N", 0.8333, 0.6667, 0.1818], ["N", 0.8333, 0.1667, 0.1818], ["Ga", 0.0, 0.5, 0.224], ["Ga", 0.1667, 0.8333, 0.224], ["Ga", 0.0, 0.0, 0.224], ["Ga", 0.1667, 0.3333, 0.224], ["Ga", 0.3333, 0.6667, 0.224], ["Ga", 0.3333, 0.1667, 0.224], ["Ga", 0.5, 0.5, 0.224], ["Ga", 0.6667, 0.8333, 0.224], ["Ga", 0.5, 0.0, 0.224], ["Ga", 0.6667, 0.3333, 0.224], ["Ga", 0.8333, 0.6667, 0.224], ["Ga", 0.8333, 0.1667, 0.224], ["N", 0.1667, 0.6667, 0.2378], ["N", 0.3333, 1.0, 0.2378], ["N", 0.1667, 0.1667, 0.2378], ["N", 0.3333, 0.5, 0.2378], ["N", 0.5, 0.8333, 0.2378], ["N", 0.5, 0.3333, 0.2378], ["N", 0.6667, 0.6667, 0.2378], ["N", 0.8333, 1.0, 0.2378], ["N", 0.6667, 0.1667, 0.2378], ["N", 0.8333, 0.5, 0.2378], ["N", 0.0, 0.8333, 0.2378], ["N", 1.0, 0.3333, 0.2378], ["H", 0.3333, 1.0, 0.2598], ["H", 0.1667, 0.1667, 0.2598], ["H", 0.3333, 0.5, 0.2598], ["H", 0.5, 0.8333, 0.2598], ["H", 0.6667, 0.6667, 0.2598], ["H", 0.6667, 0.1667, 0.2598], ["H", 0.8333, 0.5, 0.2598], ["H", 0.0, 0.8333, 0.2598], ["H", 1.0, 0.3333, 0.2598], ["N", 0.0369, 0.4954, 0.6492], ["Y", 0.0433, 0.7687, 0.727], ["Y", 0.316, 0.9584, 0.933], ["Al", 0.3431, 0.3081, 0.7766], ["Y", 0.9756, 0.3395, 0.8844], ["O", 0.0689, 0.7372, 0.6832], ["O", 0.5655, 0.8986, 0.8046], ["O", 0.708, 0.0229, 0.7458], ["Al", 0.2387, 0.2905, 0.8346], ["O", 0.8924, 0.5201, 0.7158], ["O", 0.9698, 0.9719, 0.9604], ["O", 0.2584, 0.9643, 0.8041], ["Al", 0.8091, 0.9899, 0.8959], ["O", 0.1529, 0.8201, 0.964], ["Al", 0.3516, 0.7604, 0.7195], ["O", 0.0479, 0.9002, 0.8468], ["N", 0.7476, 0.2004, 0.7018], ["Y", 0.6524, 0.8101, 0.7251], ["Y", 0.2168, 0.5343, 0.763], ["O", 0.9634, 0.4962, 0.9609], ["O", 0.4616, 0.2645, 0.7938], ["O", 0.9039, 0.3001, 0.7526], ["O", 0.3731, 0.4768, 0.7769], ["O", 0.491, 0.4673, 0.9601], ["O", 0.9587, 0.149, 0.9049], ["Al", 0.889, 0.1484, 0.721], ["N", 0.8845, 0.1058, 0.7969], ["Al", 0.8425, 0.9841, 0.6612], ["O", 0.5007, 0.9932, 0.9588], ["O", 0.4266, 0.7184, 0.7495], ["O", 0.8308, 0.9857, 0.6988], ["Al", 0.5838, 0.247, 0.7708], ["O", 0.657, 0.3342, 0.9609], ["N", 0.8327, 0.3862, 0.9072], ["O", 0.7723, 0.9852, 0.8584], ["Y", 0.5117, 0.666, 0.807], ["N", 0.4785, 0.0792, 0.7522], ["O", 0.995, 0.9923, 0.646], ["Al", 0.5205, 0.8421, 0.663], ["Al", 0.5735, 0.0636, 0.7179], ["N", 0.1121, 0.7261, 0.911], ["Al", 0.7144, 0.9739, 0.782], ["O", 0.7262, 0.2968, 0.7963], ["O", 0.6946, 0.8089, 0.7751], ["Al", 0.6529, 0.9942, 0.946], ["N", 0.0562, 0.2783, 0.6994], ["Y", 0.1194, 0.1441, 0.9364], ["N", 0.8593, 0.2641, 0.8397], ["Al", 0.8095, 0.341, 0.9452], ["O", 0.1889, 0.2153, 0.7981], ["Al", 0.8137, 0.75, 0.7765], ["Y", 0.3505, 0.5308, 0.9388], ["O", 0.2394, 0.6223, 0.6968], ["Al", 0.0238, 0.3203, 0.6625], ["O", 0.2099, 0.5025, 0.8952], ["Al", 0.3821, 0.1233, 0.8203], ["O", 0.4254, 0.0376, 0.8875], ["O", 0.3051, 0.2225, 0.7442], ["Al", 0.6845, 0.227, 0.833], ["Al", 0.1809, 0.6477, 0.8869], ["O", 0.8632, 0.689, 0.9561], ["O", 0.1715, 0.341, 0.6431], ["Al", 0.1803, 0.6739, 0.6635], ["O", 0.4597, 0.1287, 0.698], ["Al", 0.6551, 0.6797, 0.8841], ["Y", 0.5357, 0.9357, 0.8658], ["Al", 0.3525, 0.1045, 0.7281], ["O", 0.5143, 0.083, 0.8295], ["Al", 0.166, 0.2061, 0.7161], ["O", 0.0698, 0.1732, 0.85], ["O", 0.0639, 0.5673, 0.8564], ["Al", 0.7001, 0.415, 0.8917], ["Al", 0.646, 0.6453, 0.6628], ["O", 0.6729, 0.3725, 0.7437], ["Al", 0.7367, 0.5351, 0.725], ["O", 0.3225, 0.4679, 0.8407], ["O", 0.4879, 0.5891, 0.9001], ["O", 0.536, 0.657, 0.6907], ["O", 0.2852, 0.671, 0.8031], ["O", 0.562, 0.0098, 0.6453], ["Y", 0.3227, 0.4867, 0.6764], ["Al", 0.0253, 0.0864, 0.7802], ["N", 0.5035, 0.8904, 0.7005], ["O", 0.7937, 0.1747, 0.9582], ["Al", 0.6989, 0.172, 0.6622], ["O", 0.5659, 0.7015, 0.8529], ["O", 0.4996, 0.4978, 0.6446], ["Al", 0.0811, 0.8617, 0.8121], ["O", 0.728, 0.6251, 0.8041], ["O", 0.3578, 0.6944, 0.6467], ["N", 0.6893, 0.319, 0.6471], ["O", 0.0249, 0.1223, 0.7437], ["O", 0.8013, 0.6601, 0.6441], ["O", 0.2233, 0.7613, 0.7452], ["Al", 0.0234, 0.6692, 0.9467], ["Al", 0.8131, 0.8215, 0.9457], ["Y", 0.3858, 0.8835, 0.7815], ["O", 0.9867, 0.9036, 0.7862], ["O", 0.1351, 0.0157, 0.8995], ["N", 0.6764, 0.8301, 0.6479], ["O", 0.1754, 0.0015, 0.7136], ["Al", 0.3812, 0.5853, 0.8711], ["O", 0.3292, 0.1424, 0.6421], ["Al", 0.8147, 0.3453, 0.7277], ["O", 0.172, 0.338, 0.9581], ["Y", 0.8611, 0.5268, 0.6671], ["Y", 0.8087, 0.5329, 0.8304], ["N", 0.3303, 0.1559, 0.9543], ["Y", 0.9767, 0.7881, 0.8891], ["Al", 0.4981, 0.3205, 0.9448], ["O", 0.6679, 0.5146, 0.6901], ["O", 0.2147, 0.8259, 0.6408], ["O", 0.3166, 0.2989, 0.693], ["N", 0.6726, 0.8474, 0.9588], ["Al", 0.1193, 0.5933, 0.8202], ["O", 0.6427, 0.3327, 0.8546], ["O", 0.0233, 0.682, 0.8098], ["Al", 0.1407, 0.0661, 0.8641], ["N", 0.5249, 0.336, 0.9059], ["O", 0.6536, 0.9875, 0.9075], ["O", 0.3491, 0.7344, 0.8699], ["Al", 0.4507, 0.2047, 0.879], ["O", 0.0503, 0.4468, 0.7971], ["Y", 0.1684, 0.9678, 0.6655], ["Al", 0.8936, 0.2861, 0.7924], ["N", 0.803, 0.8237, 0.9049], ["Y", 0.4921, 0.3014, 0.6695], ["N", 0.3188, 0.1862, 0.85], ["O", 0.3197, 0.6747, 0.9603], ["N", 0.8168, 0.7075, 0.7393], ["O", 0.8565, 0.1607, 0.6476], ["Al", 0.8926, 0.1187, 0.8368], ["O", 0.761, 0.5929, 0.8739]]}, "structure_after_r2scan": {"lattice_angstrom": [[9.567, 5.524, 0.0], [-9.567, 5.524, 0.0], [0.0, 0.0, 46.371]], "sites_fractional": [["Ga", 0.0089, 0.4992, 0.6077], ["Ga", 0.1773, 0.8318, 0.6027], ["Ga", 0.0047, 0.0014, 0.6053], ["Ga", 0.1715, 0.3341, 0.6041], ["Ga", 0.3397, 0.6709, 0.6054], ["Ga", 0.3367, 0.1649, 0.6035], ["Ga", 0.5022, 0.5, 0.6041], ["Ga", 0.6697, 0.8328, 0.6065], ["Ga", 0.5087, 0.003, 0.606], ["Ga", 0.6736, 0.3335, 0.6071], ["Ga", 0.8331, 0.6691, 0.6047], ["Ga", 0.8382, 0.1665, 0.6034], ["N", 0.1711, 0.6623, 0.5906], ["N", 0.3429, 0.0013, 0.5905], ["N", 0.1694, 0.1664, 0.5909], ["N", 0.3371, 0.5031, 0.5913], ["N", 0.5053, 0.8357, 0.5916], ["N", 0.5057, 0.3343, 0.5917], ["N", 0.6676, 0.6678, 0.5906], ["N", 0.8373, 0.9994, 0.5916], ["N", 0.6729, 0.1679, 0.5911], ["N", 0.841, 0.5034, 0.5928], ["N", 0.0062, 0.8345, 0.5922], ["N", 0.0026, 0.3327, 0.5911], ["Ga", 0.1668, 0.6649, 0.549], ["Ga", 0.3355, 0.0005, 0.5487], ["Ga", 0.1667, 0.1665, 0.5489], ["Ga", 0.334, 0.501, 0.5491], ["Ga", 0.5007, 0.8339, 0.5495], ["Ga", 0.5015, 0.3338, 0.5494], ["Ga", 0.6666, 0.6671, 0.5489], ["Ga", 0.8334, 0.9995, 0.5492], ["Ga", 0.6669, 0.1669, 0.5491], ["Ga", 0.8347, 0.5002, 0.5502], ["Ga", 0.0005, 0.8334, 0.5494], ["Ga", 0.0002, 0.3339, 0.5491], ["N", 0.0, 0.5, 0.5353], ["N", 0.1667, 0.8333, 0.5353], ["N", 0.0, 0.0, 0.5353], ["N", 0.1667, 0.3333, 0.5353], ["N", 0.3333, 0.6667, 0.5353], ["N", 0.3333, 0.1667, 0.5353], ["N", 0.5, 0.5, 0.5353], ["N", 0.6667, 0.8333, 0.5353], ["N", 0.5, 0.0, 0.5353], ["N", 0.6667, 0.3333, 0.5353], ["N", 0.8333, 0.6667, 0.5353], ["N", 0.8333, 0.1667, 0.5353], ["Ga", 0.0, 0.5, 0.4931], ["Ga", 0.1667, 0.8333, 0.4931], ["Ga", 0.0, 0.0, 0.4931], ["Ga", 0.1667, 0.3333, 0.4931], ["Ga", 0.3333, 0.6667, 0.4931], ["Ga", 0.3333, 0.1667, 0.4931], ["Ga", 0.5, 0.5, 0.4931], ["Ga", 0.6667, 0.8333, 0.4931], ["Ga", 0.5, 0.0, 0.4931], ["Ga", 0.6667, 0.3333, 0.4931], ["Ga", 0.8333, 0.6667, 0.4931], ["Ga", 0.8333, 0.1667, 0.4931], ["N", 0.1667, 0.6667, 0.4792], ["N", 0.3333, 1.0, 0.4792], ["N", 0.1667, 0.1667, 0.4792], ["N", 0.3333, 0.5, 0.4792], ["N", 0.5, 0.8333, 0.4792], ["N", 0.5, 0.3333, 0.4792], ["N", 0.6667, 0.6667, 0.4792], ["N", 0.8333, 1.0, 0.4792], ["N", 0.6667, 0.1667, 0.4792], ["N", 0.8333, 0.5, 0.4792], ["N", 0.0, 0.8333, 0.4792], ["N", 1.0, 0.3333, 0.4792], ["Ga", 0.1667, 0.6667, 0.437], ["Ga", 0.3333, 1.0, 0.437], ["Ga", 0.1667, 0.1667, 0.437], ["Ga", 0.3333, 0.5, 0.437], ["Ga", 0.5, 0.8333, 0.437], ["Ga", 0.5, 0.3333, 0.437], ["Ga", 0.6667, 0.6667, 0.437], ["Ga", 0.8333, 1.0, 0.437], ["Ga", 0.6667, 0.1667, 0.437], ["Ga", 0.8333, 0.5, 0.437], ["Ga", 0.0, 0.8333, 0.437], ["Ga", 1.0, 0.3333, 0.437], ["N", 0.0, 0.5, 0.4232], ["N", 0.1667, 0.8333, 0.4232], ["N", 0.0, 0.0, 0.4232], ["N", 0.1667, 0.3333, 0.4232], ["N", 0.3333, 0.6667, 0.4232], ["N", 0.3333, 0.1667, 0.4232], ["N", 0.5, 0.5, 0.4232], ["N", 0.6667, 0.8333, 0.4232], ["N", 0.5, 0.0, 0.4232], ["N", 0.6667, 0.3333, 0.4232], ["N", 0.8333, 0.6667, 0.4232], ["N", 0.8333, 0.1667, 0.4232], ["Ga", 0.0, 0.5, 0.381], ["Ga", 0.1667, 0.8333, 0.381], ["Ga", 0.0, 0.0, 0.381], ["Ga", 0.1667, 0.3333, 0.381], ["Ga", 0.3333, 0.6667, 0.381], ["Ga", 0.3333, 0.1667, 0.381], ["Ga", 0.5, 0.5, 0.381], ["Ga", 0.6667, 0.8333, 0.381], ["Ga", 0.5, 0.0, 0.381], ["Ga", 0.6667, 0.3333, 0.381], ["Ga", 0.8333, 0.6667, 0.381], ["Ga", 0.8333, 0.1667, 0.381], ["N", 0.1667, 0.6667, 0.3672], ["N", 0.3333, 1.0, 0.3672], ["N", 0.1667, 0.1667, 0.3672], ["N", 0.3333, 0.5, 0.3672], ["N", 0.5, 0.8333, 0.3672], ["N", 0.5, 0.3333, 0.3672], ["N", 0.6667, 0.6667, 0.3672], ["N", 0.8333, 1.0, 0.3672], ["N", 0.6667, 0.1667, 0.3672], ["N", 0.8333, 0.5, 0.3672], ["N", 0.0, 0.8333, 0.3672], ["N", 1.0, 0.3333, 0.3672], ["H", 0.3333, 1.0, 0.3452], ["H", 0.1667, 0.1667, 0.3452], ["H", 0.3333, 0.5, 0.3452], ["H", 0.5, 0.8333, 0.3452], ["H", 0.6667, 0.6667, 0.3452], ["H", 0.6667, 0.1667, 0.3452], ["H", 0.8333, 0.5, 0.3452], ["H", 0.0, 0.8333, 0.3452], ["H", 1.0, 0.3333, 0.3452], ["Ga", 0.9955, 0.4992, 0.0012], ["Ga", 0.1625, 0.833, 0.0032], ["Ga", 0.9912, 0.9958, 0.0009], ["Ga", 0.165, 0.3349, 0.9987], ["Ga", 0.3291, 0.671, 0.9996], ["Ga", 0.3264, 0.1617, 0.9962], ["Ga", 0.4969, 0.4965, 0.0], ["Ga", 0.66, 0.8337, 0.9988], ["Ga", 0.4945, 0.9982, 0.9999], ["Ga", 0.6587, 0.3314, 0.0017], ["Ga", 0.8315, 0.6662, 0.999], ["Ga", 0.8266, 0.1665, 0.9993], ["N", 0.1604, 0.6636, 0.0149], ["N", 0.3307, 0.0009, 0.0138], ["N", 0.1617, 0.1648, 0.0123], ["N", 0.3312, 0.5013, 0.0131], ["N", 0.4958, 0.834, 0.0144], ["N", 0.4914, 0.3279, 0.014], ["N", 0.6648, 0.6659, 0.0126], ["N", 0.8292, 0.0031, 0.0141], ["N", 0.6615, 0.1657, 0.0141], ["N", 0.8277, 0.4997, 0.014], ["N", 0.9933, 0.8315, 0.0148], ["N", 0.996, 0.3319, 0.0127], ["Ga", 0.1665, 0.666, 0.0565], ["Ga", 0.3342, 0.0015, 0.0558], ["Ga", 0.1668, 0.1666, 0.055], ["Ga", 0.3332, 0.5004, 0.0553], ["Ga", 0.4997, 0.8335, 0.0559], ["Ga", 0.4981, 0.3321, 0.0558], ["Ga", 0.6667, 0.6668, 0.0552], ["Ga", 0.8326, 0.0006, 0.0558], ["Ga", 0.666, 0.166, 0.056], ["Ga", 0.8326, 0.5006, 0.0561], ["Ga", 0.9985, 0.8329, 0.0565], ["Ga", 0.9996, 0.3325, 0.0555], ["N", 0.0, 0.5, 0.0698], ["N", 0.1667, 0.8333, 0.0698], ["N", 0.0, 0.0, 0.0698], ["N", 0.1667, 0.3333, 0.0698], ["N", 0.3333, 0.6667, 0.0698], ["N", 0.3333, 0.1667, 0.0698], ["N", 0.5, 0.5, 0.0698], ["N", 0.6667, 0.8333, 0.0698], ["N", 0.5, 0.0, 0.0698], ["N", 0.6667, 0.3333, 0.0698], ["N", 0.8333, 0.6667, 0.0698], ["N", 0.8333, 0.1667, 0.0698], ["Ga", 0.0, 0.5, 0.112], ["Ga", 0.1667, 0.8333, 0.112], ["Ga", 0.0, 0.0, 0.112], ["Ga", 0.1667, 0.3333, 0.112], ["Ga", 0.3333, 0.6667, 0.112], ["Ga", 0.3333, 0.1667, 0.112], ["Ga", 0.5, 0.5, 0.112], ["Ga", 0.6667, 0.8333, 0.112], ["Ga", 0.5, 0.0, 0.112], ["Ga", 0.6667, 0.3333, 0.112], ["Ga", 0.8333, 0.6667, 0.112], ["Ga", 0.8333, 0.1667, 0.112], ["N", 0.1667, 0.6667, 0.1258], ["N", 0.3333, 1.0, 0.1258], ["N", 0.1667, 0.1667, 0.1258], ["N", 0.3333, 0.5, 0.1258], ["N", 0.5, 0.8333, 0.1258], ["N", 0.5, 0.3333, 0.1258], ["N", 0.6667, 0.6667, 0.1258], ["N", 0.8333, 1.0, 0.1258], ["N", 0.6667, 0.1667, 0.1258], ["N", 0.8333, 0.5, 0.1258], ["N", 0.0, 0.8333, 0.1258], ["N", 1.0, 0.3333, 0.1258], ["Ga", 0.1667, 0.6667, 0.168], ["Ga", 0.3333, 1.0, 0.168], ["Ga", 0.1667, 0.1667, 0.168], ["Ga", 0.3333, 0.5, 0.168], ["Ga", 0.5, 0.8333, 0.168], ["Ga", 0.5, 0.3333, 0.168], ["Ga", 0.6667, 0.6667, 0.168], ["Ga", 0.8333, 1.0, 0.168], ["Ga", 0.6667, 0.1667, 0.168], ["Ga", 0.8333, 0.5, 0.168], ["Ga", 0.0, 0.8333, 0.168], ["Ga", 1.0, 0.3333, 0.168], ["N", 0.0, 0.5, 0.1818], ["N", 0.1667, 0.8333, 0.1818], ["N", 0.0, 0.0, 0.1818], ["N", 0.1667, 0.3333, 0.1818], ["N", 0.3333, 0.6667, 0.1818], ["N", 0.3333, 0.1667, 0.1818], ["N", 0.5, 0.5, 0.1818], ["N", 0.6667, 0.8333, 0.1818], ["N", 0.5, 0.0, 0.1818], ["N", 0.6667, 0.3333, 0.1818], ["N", 0.8333, 0.6667, 0.1818], ["N", 0.8333, 0.1667, 0.1818], ["Ga", 0.0, 0.5, 0.224], ["Ga", 0.1667, 0.8333, 0.224], ["Ga", 0.0, 0.0, 0.224], ["Ga", 0.1667, 0.3333, 0.224], ["Ga", 0.3333, 0.6667, 0.224], ["Ga", 0.3333, 0.1667, 0.224], ["Ga", 0.5, 0.5, 0.224], ["Ga", 0.6667, 0.8333, 0.224], ["Ga", 0.5, 0.0, 0.224], ["Ga", 0.6667, 0.3333, 0.224], ["Ga", 0.8333, 0.6667, 0.224], ["Ga", 0.8333, 0.1667, 0.224], ["N", 0.1667, 0.6667, 0.2378], ["N", 0.3333, 1.0, 0.2378], ["N", 0.1667, 0.1667, 0.2378], ["N", 0.3333, 0.5, 0.2378], ["N", 0.5, 0.8333, 0.2378], ["N", 0.5, 0.3333, 0.2378], ["N", 0.6667, 0.6667, 0.2378], ["N", 0.8333, 1.0, 0.2378], ["N", 0.6667, 0.1667, 0.2378], ["N", 0.8333, 0.5, 0.2378], ["N", 0.0, 0.8333, 0.2378], ["N", 1.0, 0.3333, 0.2378], ["H", 0.3333, 1.0, 0.2598], ["H", 0.1667, 0.1667, 0.2598], ["H", 0.3333, 0.5, 0.2598], ["H", 0.5, 0.8333, 0.2598], ["H", 0.6667, 0.6667, 0.2598], ["H", 0.6667, 0.1667, 0.2598], ["H", 0.8333, 0.5, 0.2598], ["H", 0.0, 0.8333, 0.2598], ["H", 1.0, 0.3333, 0.2598], ["N", 0.0337, 0.4978, 0.6492], ["Y", 0.0369, 0.7684, 0.7272], ["Y", 0.315, 0.9618, 0.9331], ["Al", 0.3348, 0.3122, 0.7765], ["Y", 0.9696, 0.3434, 0.8841], ["O", 0.0635, 0.7379, 0.6834], ["O", 0.5604, 0.902, 0.805], ["O", 0.7029, 0.0284, 0.7457], ["Al", 0.2324, 0.2949, 0.8345], ["O", 0.8848, 0.5224, 0.716], ["O", 0.9712, 0.9751, 0.9605], ["O", 0.2498, 0.9674, 0.8039], ["Al", 0.806, 0.9933, 0.8959], ["O", 0.1518, 0.8208, 0.9642], ["Al", 0.3451, 0.7635, 0.7201], ["O", 0.0413, 0.9055, 0.8466], ["N", 0.7408, 0.2043, 0.7019], ["Y", 0.6461, 0.8162, 0.7253], ["Y", 0.2104, 0.541, 0.7637], ["O", 0.9602, 0.4982, 0.961], ["O", 0.4536, 0.2694, 0.7937], ["O", 0.8977, 0.3055, 0.7528], ["O", 0.3652, 0.481, 0.7773], ["O", 0.4875, 0.4685, 0.9604], ["O", 0.9549, 0.1529, 0.9051], ["Al", 0.8815, 0.152, 0.7209], ["N", 0.8781, 0.1113, 0.7969], ["Al", 0.8406, 0.9879, 0.6612], ["O", 0.4984, 0.9941, 0.9592], ["O", 0.4215, 0.7233, 0.7499], ["O", 0.8244, 0.9892, 0.6986], ["Al", 0.5766, 0.2518, 0.771], ["O", 0.6541, 0.3361, 0.9611], ["N", 0.8261, 0.3877, 0.9071], ["O", 0.7685, 0.9878, 0.8585], ["Y", 0.5102, 0.6704, 0.807], ["N", 0.4717, 0.0837, 0.7524], ["O", 0.9927, 0.9945, 0.6463], ["Al", 0.5173, 0.8412, 0.6638], ["Al", 0.5657, 0.0686, 0.7179], ["N", 0.1077, 0.7273, 0.9112], ["Al", 0.7082, 0.9795, 0.7819], ["O", 0.7191, 0.3027, 0.7965], ["O", 0.6895, 0.8153, 0.7748], ["Al", 0.6511, 0.9972, 0.9461], ["N", 0.049, 0.2836, 0.6995], ["Y", 0.1173, 0.147, 0.9361], ["N", 0.8502, 0.2658, 0.8399], ["Al", 0.8063, 0.3434, 0.9451], ["O", 0.1813, 0.2185, 0.798], ["Al", 0.806, 0.7544, 0.7764], ["Y", 0.346, 0.5308, 0.9386], ["O", 0.2358, 0.6269, 0.6969], ["Al", 0.0201, 0.3237, 0.6624], ["O", 0.2058, 0.5048, 0.8952], ["Al", 0.3734, 0.1268, 0.82], ["O", 0.424, 0.0425, 0.8873], ["O", 0.2948, 0.2255, 0.7441], ["Al", 0.6763, 0.2302, 0.8329], ["Al", 0.1774, 0.6503, 0.8869], ["O", 0.8623, 0.6925, 0.9565], ["O", 0.1677, 0.3426, 0.6432], ["Al", 0.1754, 0.6764, 0.6637], ["O", 0.4524, 0.1347, 0.6985], ["Al", 0.6513, 0.6839, 0.8843], ["Y", 0.5326, 0.9397, 0.8656], ["Al", 0.3452, 0.1087, 0.7286], ["O", 0.5062, 0.0871, 0.8287], ["Al", 0.1607, 0.2189, 0.7165], ["O", 0.064, 0.1784, 0.8501], ["O", 0.059, 0.5723, 0.8566], ["Al", 0.6937, 0.4178, 0.8918], ["Al", 0.644, 0.6495, 0.6627], ["O", 0.6657, 0.3767, 0.7439], ["Al", 0.73, 0.5388, 0.725], ["O", 0.3187, 0.4722, 0.8407], ["O", 0.4844, 0.5936, 0.9002], ["O", 0.5324, 0.6677, 0.6896], ["O", 0.2756, 0.6774, 0.8035], ["O", 0.56, 0.0104, 0.6457], ["Y", 0.3199, 0.4942, 0.6758], ["Al", 0.0178, 0.0909, 0.78], ["N", 0.4957, 0.8948, 0.7009], ["O", 0.7911, 0.1781, 0.9585], ["Al", 0.6945, 0.1735, 0.6622], ["O", 0.562, 0.7061, 0.8531], ["O", 0.4968, 0.5025, 0.6445], ["Al", 0.0725, 0.8664, 0.812], ["O", 0.7143, 0.6299, 0.804], ["O", 0.3546, 0.6967, 0.6466], ["N", 0.6838, 0.3203, 0.6474], ["O", 0.0188, 0.128, 0.7434], ["O", 0.7984, 0.6617, 0.6442], ["O", 0.2151, 0.7594, 0.7459], ["Al", 0.0206, 0.6715, 0.9467], ["Al", 0.8132, 0.8257, 0.9457], ["Y", 0.3804, 0.8877, 0.7821], ["O", 0.9774, 0.908, 0.7864], ["O", 0.1321, 0.0189, 0.8993], ["N", 0.6752, 0.8335, 0.6479], ["O", 0.1721, 0.9966, 0.7145], ["Al", 0.3777, 0.5897, 0.8711], ["O", 0.3252, 0.1456, 0.6425], ["Al", 0.8078, 0.3486, 0.7279], ["O", 0.1706, 0.3385, 0.9586], ["Y", 0.8563, 0.5278, 0.6675], ["Y", 0.7949, 0.5349, 0.8297], ["N", 0.3281, 0.1572, 0.9548], ["Y", 0.9744, 0.7897, 0.8886], ["Al", 0.4948, 0.3219, 0.945], ["O", 0.6622, 0.5211, 0.6901], ["O", 0.2108, 0.8282, 0.6413], ["O", 0.3139, 0.3095, 0.694], ["N", 0.6749, 0.8538, 0.9592], ["Al", 0.1097, 0.5985, 0.8203], ["O", 0.634, 0.3345, 0.8548], ["O", 0.0113, 0.6855, 0.8103], ["Al", 0.1342, 0.0701, 0.8641], ["N", 0.5188, 0.3379, 0.9062], ["O", 0.6499, 0.9893, 0.9077], ["O", 0.3457, 0.7387, 0.8703], ["Al", 0.4456, 0.2081, 0.8787], ["O", 0.0423, 0.4519, 0.7975], ["Y", 0.1668, 0.97, 0.6664], ["Al", 0.8864, 0.291, 0.7926], ["N", 0.801, 0.8268, 0.9051], ["Y", 0.4867, 0.3061, 0.6697], ["N", 0.3125, 0.1906, 0.8501], ["O", 0.3188, 0.6742, 0.9608], ["N", 0.8104, 0.7104, 0.7395], ["O", 0.8537, 0.1636, 0.6476], ["Al", 0.886, 0.1221, 0.8368], ["O", 0.7549, 0.5954, 0.8738]]}, "definitions": "The barrier for holes is the channel's valence edge less the insulator's, and that for electrons is the insulator's conduction edge less the channel's. By our own rule, the glass's valence edge passes over one filled level for every 20 anions, which in oxides usually puts it 0.2 to 0.7 eV under the highest, and with nitrogen can put it further. Its conduction edge passes over up to as many empty levels that are spread over fewer than ten atoms.", "run_times": ["r²SCAN and HSE06 on the channel's crystal (4 atoms): 11 s on 16 vCPUs (Intel Xeon).", "melt, quench and vibrations of the glass with PET-MAD, 6 runs (118 atoms): 1,115 to 1,264 s each on 4 vCPUs (Intel Xeon).", "r²SCAN relaxation of the glass in the DFT code, 6 runs (118 atoms): 129 to 328 s each on 16 vCPUs (AMD EPYC, Intel Xeon).", "levels of the glass in the DFT code, once with HSE06 and twice with dielectric-dependent PBE0, 6 runs (118 atoms): 166 to 237 s each on 16 vCPUs (AMD EPYC).", "melt and quench of the insulator on the channel with PET-MAD, 10 runs (301 atoms): 1,020 to 1,540 s each on 16 vCPUs (AMD EPYC, Intel Xeon).", "r²SCAN relaxation of the stack in the DFT code, 10 runs (391 atoms): 407 to 665 s each on 16 vCPUs (AMD EPYC)."]}